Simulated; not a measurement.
{"formula": "La2Ir4ZnGe3", "space_group": "P-4m2", "property": "orbital make-up of the electronic states", "method": {"name": "r²SCAN, with Löwdin's projections of the states", "program": "our DFT code", "known_error": "In our tests on 61 crystals, our DFT code and VASP agreed within 0.05 eV on a centre and 1 point on a share nine times in ten, but another choice of orbitals often changes a share by 10 to 60% of itself, and typically moves a centre by 0.1 eV, or by 0.3 for an early metal's d and 0.7 for a metal's p."}, "notes": ["Our DFT code projects the states on free atoms' orbitals, made orthogonal by Löwdin's method, and our own script averages over energy, so counts and shares are approximate.", "A shell's centre is the mean energy of the middle 80% of its filled states, over all its element's atoms, and its marks are the means around their 10% and 90% points. Its count includes its share of the bonds, so a formally empty shell has one too.", "In our tests against measurement (in arXiv:1505.05245 and arXiv:2007.11150), r²SCAN put the d states of Zn and Cd 1.6 to 3.2 eV too high.", "Energies are from the Fermi level, and states are counted down to −12 eV, or −17 for La 5d, Zn 3d, Ge 4s and Ge 4p. A shell may have gaps between its marks, so its centre is a mean and needn't be a level. Weight in a distant band can pull a mark far out, and the centre too.", "Densities of states are of both spins, and are converged to about 5%, except beside narrow peaks and in dips. Those at the Fermi level are averaged over about 0.1 eV, so beside a steep edge they take in its tail.", "The rest of the states lies in shells that aren't named, such as most elements' outer s, or in no orbital, as between the atoms. Most metals' empty p shells aren't projected on, so their neighbours' counts and shares take in part of that weight.", "The d shell of La is wide enough to take in part of the neighbours' states, so its weight in the filled states and at the Fermi level can be too high.", "The f shell of La is empty in the free atom, so its count is mixed in from other states, and its weight in the filled states and at the Fermi level depends much on the projection.", "These states are calculated without spin–orbit coupling, which would split Ir 5d."], "structure": {"cell": {"a": 4.241, "c": 10.352}, "sites": [["La", "2g", 0, 0.5, 0.2542], ["Ir", "1a", 0, 0, 0], ["Ir", "1b", 0.5, 0.5, 0], ["Ir", "2g", 0, 0.5, 0.6333], ["Zn", "1c", 0.5, 0.5, 0.5], ["Ge", "1d", 0, 0, 0.5], ["Ge", "2g", 0, 0.5, 0.8722]], "relaxed_in": "r²SCAN", "starting_structure": "a calculated one from the Alexandria database"}, "values": {"filled_shells": {"La 5d": {"electrons_per_atom": 2.1, "centre_eV": -3.0, "lower_mark_eV": -7.9, "upper_mark_eV": -0.4}, "La 4f": {"electrons_per_atom": 0.2, "centre_eV": -2.07, "lower_mark_eV": -5.0, "upper_mark_eV": -0.2}, "Ir 5d": {"electrons_per_atom": 8.1, "centre_eV": -2.9, "lower_mark_eV": -5.2, "upper_mark_eV": -1.3}, "Zn 3d": {"electrons_per_atom": 9.9, "centre_eV": -7.44, "lower_mark_eV": -7.5, "upper_mark_eV": -6.9}, "Ge 4s": {"electrons_per_atom": 1.4, "centre_eV": -9.5, "lower_mark_eV": -10.6, "upper_mark_eV": -3.9}, "Ge 4p": {"electrons_per_atom": 2.8, "centre_eV": -4.01, "lower_mark_eV": -6.4, "upper_mark_eV": -0.9}}, "states_at_the_fermi_level_per_eV_per_atom": 0.61, "mean_states_per_eV_per_atom_in_ranges_from_the_fermi_level": {"−1.5 to 0 eV": 0.48, "−0.3 to 0 eV": 0.53, "0 to 0.3 eV": 0.57, "0 to 1.5 eV": 0.53}, "shares_at_the_fermi_level_percent": {"Ir 5d": 32, "La 5d": 27, "Ge 4p": 24, "La 4f": 4, "Ge 4s": 2, "the rest": 11}, "states_at_the_fermi_level_per_eV_per_atom_of_its_element": {"La 5d": 0.83, "La 4f": 0.11, "Ir 5d": 0.48, "Zn 3d": 0.019, "Ge 4s": 0.048, "Ge 4p": 0.49}}, "ground_state": {"method": "r²SCAN", "program": "our DFT code", "energy_above_hull_meV_per_atom": 0, "magnetic_order": "none"}, "notes_on_the_results": {"notes": ["Within 1.5 eV of the Fermi level the density of states, per eV and atom and averaged over about 0.1 eV, is highest (0.75) at the lower end of that range. Within 1.5 eV of the Fermi level it is lowest (0.36) at +0.50 eV."]}, "run_times": {"this_property": ["Our DFT code, r²SCAN single point with density of states (10 atoms, 324 k-points, 1,792-point k-mesh for the density of states): 34 s on 16 vCPUs (AMD EPYC)."]}}